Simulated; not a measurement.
{"material": "ZnO with Be on 8.33% of the cation sites, as a (0001) film at -2% biaxial strain", "series": ["ZnO with 4 Be on cation sites, in a cell of 48 formula units, as a film: the strain changes", "ZnO with 4 X on cation sites, in a cell of 48 formula units, as a film at -2% strain: the element X changes", "ZnO with n Be on cation sites, in a cell of 48 formula units, as a film at -2% strain: the number n changes"], "method": "Plane-wave PAW DFT in our DFT code, with static nuclei, in a neutral periodic cell of 48 formula units, Zn44Be4O48. Structures were searched with the learned potential PET-MAD, which also proposed the steps, and relaxed on r²SCAN+rVV10's forces at the k-point (¼, ¼, ¼). Values in r²SCAN, PBEsol and LDA are each relaxed again in that functional, on its own lattice, and HSE06's are single points on the r²SCAN+rVV10 structures. Energies, gaps and charges are taken on four k-points that include Γ, after a search for lower electronic states, which also tries spin in the main method, and in the others if the gap is narrow. A gap is between the last filled and the first empty level there, a defect's included. The smooth cutoff is centred at 570 eV, or 510 eV in HSE06. The film is a bulk cell with no surfaces, whose plane is held at this strain from the same composition's stress-free wurtzite phase (positive is tensile). Its height is free. The cations are in one fixed quasi-random arrangement. VASP 6.6.1 repeated the r²SCAN+rVV10 points at (¼, ¼, ¼) and 600 eV. Coordinations are Hoppe's effective ones, with their weighted bond lengths. The layered structure is the wurtzite's own cell, relaxed with each column's mean buckling held at zero, so it needn't be a minimum. Two cells' levels are lined up by the mean electrostatic potential at their O atoms. There is no vibrational, surface or interface energy.", "known_errors": ["The checks against measurements give mean differences, for r²SCAN+rVV10 unless another method is named. Our marks were set beforehand. A value's is in brackets, and changes between compositions or stresses have to be within 50% of their size, with 80% going the right way.", "The lattice constant a, against AlScN and GaScN films: 0.8% off on 13 values (mark 1%); the changes are 31% off; 9 of 9 go the right way. This met our marks.", "The ratio c/a, against AlScN, AlBN, GaScN and ZnMgO films: 0.9% off on 20 values (mark 1.5%); the changes are 33% off; 12 of 12 go the right way. This met our marks.", "The HSE06 gap, against AlScN, AlBN, AlYN and ZnMgO films: 12% off on 13 values (mark 10%); the changes are 39% off; 7 of 8 go the right way. This missed our marks.", "The dopant's share past which rock salt is lower than wurtzite, against where it first appears in films: 33% off on 4 values (mark 25%). This missed our marks. It's 49% against 35 to 40% in AlScN, 37% against 58% in ZnMgO, and 19% against 30% in AlCrN.", "Other dopants weren't checked, nor the effects of vacancies or strain.", "VASP's r²SCAN+rVV10 differs by 1% on 7 energies (of 339 meV per formula unit on average).", "In undoped crystals, on 33 energies (of 350 meV per formula unit on average), the differences from the RPA are 3% for r²SCAN+rVV10, 5% for r²SCAN, 9% for PBEsol, 6% for LDA and 4% for HSE06.", "A doped cell's stress-free phases are searched twice, the second time harder. So a lower form may remain.", "Another quasi-random arrangement of the dopants changed 36 energies between phases by 5% on average, and 27 meV per formula unit at most."], "energy_over_the_wurtzite_phase_meV_per_formula_unit": {"layered hexagonal (held flat)": {"r²SCAN+rVV10": 332.2, "r²SCAN": 316.4, "PBEsol": 309.1, "LDA": 341.8, "HSE06": 328.4, "r²SCAN+rVV10 in VASP": 334.5, "methods_agree_on_the_sign": "yes"}}, "lowest_of_these": {"r²SCAN+rVV10": "wurtzite", "r²SCAN": "wurtzite", "PBEsol": "wurtzite", "LDA": "wurtzite", "HSE06": "wurtzite", "r²SCAN+rVV10 in VASP": "wurtzite"}, "changes": {"from": "ZnO with Be on 8.33% of the cation sites, as a (0001) film at 0% biaxial strain", "the layered hexagonal (held flat) phase's energy over the wurtzite phase's, in meV per formula unit": {"r²SCAN+rVV10": 86.1, "r²SCAN": 76.8, "PBEsol": 68.9, "LDA": 78.1, "HSE06": 64.2, "methods_agree_on_the_sign": "yes"}, "the wurtzite phase's gap, in eV": {"r²SCAN+rVV10": -0.02, "r²SCAN": -0.02, "PBEsol": -0.03, "LDA": -0.02, "HSE06": -0.02, "methods_agree_on_the_sign": "too close to tell"}, "the wurtzite phase's last filled and first empty levels, in eV": {"HSE06": [0.09, 0.07]}}, "phases": {"wurtzite": {"search": "PET-MAD relaxed 17 starts, of which 17 kept this phase, and r²SCAN+rVV10 refined 1.", "r²SCAN+rVV10": {"a_A": 3.115, "c_A": 5.223, "c_over_a": 1.677, "mean_u": 0.3696, "least_and_most_buckling_of_a_column_A": [0.64, 0.81], "volume_per_cation_site_A3": 21.94, "by_element": {"Zn": {"coordination": 4.0, "bond_A": 1.951, "bader_charge_e": 1.29}, "Be": {"coordination": 4.0, "bond_A": 1.674, "bader_charge_e": 1.76}, "O": {"coordination": 3.8, "bond_A": 1.908, "bader_charge_e": -1.33}}, "mean_stress_in_the_plane_GPa": -4.9}, "r²SCAN": {"a_A": 3.124, "c_A": 5.235}, "PBEsol": {"a_A": 3.118, "c_A": 5.237}, "LDA": {"a_A": 3.079, "c_A": 5.179}, "gap_eV": {"r²SCAN+rVV10": 1.45, "r²SCAN": 1.49, "PBEsol": 0.94, "LDA": 1.05, "HSE06": 2.79}}, "layered hexagonal (held flat)": {"r²SCAN+rVV10": {"a_A": 3.115, "c_A": 5.322, "c_over_a": 1.709, "mean_u": 0.5, "least_and_most_buckling_of_a_column_A": [0.0, 0.0], "volume_per_cation_site_A3": 22.35, "by_element": {"Zn": {"coordination": 3.4, "bond_A": 1.889, "bader_charge_e": 1.29}, "Be": {"coordination": 3.0, "bond_A": 1.521, "bader_charge_e": 1.75}, "O": {"coordination": 2.9, "bond_A": 1.809, "bader_charge_e": -1.33}}, "mean_stress_in_the_plane_GPa": -16.3}, "r²SCAN": {"a_A": 3.124, "c_A": 5.406}, "PBEsol": {"a_A": 3.118, "c_A": 5.44}, "LDA": {"a_A": 3.079, "c_A": 5.333}, "gap_eV": {"r²SCAN+rVV10": 1.52, "r²SCAN": 1.54, "PBEsol": 1.06, "LDA": 1.16, "HSE06": 2.88}, "last_filled_and_first_empty_levels'_shifts_from_the_wurtzite_phase_eV": {"HSE06": [-0.03, 0.06]}}}, "r²SCAN+rVV10_structure_of_the_wurtzite_phase": {"cell_A": [[9.344, 0.0, 0.0], [0.0, 10.789, 0.0], [0.0, 0.0, 10.446]], "fractional_positions": {"Zn": "0.0010 0.9965 0.0009; 0.1690 0.2512 0.0023; 0.9981 0.1662 0.2481; 0.1729 0.4178 0.2591; 0.0062 0.9988 0.5006; 0.1748 0.2473 0.4981; 0.9999 0.1656 0.7525; 0.1770 0.4183 0.7408; 0.0016 0.4986 0.0010; 0.1706 0.7510 0.0018; 0.9962 0.6688 0.2488; 0.1713 0.9185 0.2601; 0.0092 0.5014 0.5004; 0.1767 0.7489 0.5011; 0.9991 0.6688 0.7536; 0.1754 0.9177 0.7429; 0.3342 0.0014 0.0000; 0.4971 0.2605 0.9916; 0.3400 0.1644 0.2557; 0.5005 0.4244 0.2551; 0.4922 0.2535 0.5051; 0.3378 0.1662 0.7430; 0.3367 0.4978 0.9912; 0.4997 0.7498 0.0094; 0.3384 0.6611 0.2575; 0.5004 0.9116 0.2577; 0.4979 0.7467 0.4919; 0.3398 0.6547 0.7438; 0.4949 0.9154 0.7443; 0.6633 0.0006 0.9998; 0.8326 0.2522 0.0012; 0.6637 0.1696 0.2494; 0.8278 0.4264 0.2513; 0.6582 0.0023 0.5005; 0.8339 0.2526 0.5001; 0.6621 0.1738 0.7502; 0.8262 0.4204 0.7495; 0.6557 0.5000 0.0005; 0.8279 0.7471 0.0087; 0.8284 0.9107 0.2520; 0.6564 0.5036 0.4988; 0.8271 0.7461 0.4943; 0.6616 0.6598 0.7505; 0.8294 0.9135 0.7500", "Be": "0.3357 0.9989 0.4988; 0.4984 0.4179 0.7366; 0.3389 0.4954 0.5015; 0.6641 0.6660 0.2483", "O": "0.9994 0.9942 0.1888; 0.1710 0.2495 0.1898; 0.0023 0.1683 0.4343; 0.1916 0.4234 0.4480; 0.9995 0.9968 0.6865; 0.1663 0.2481 0.6834; 0.0001 0.1661 0.9392; 0.1664 0.4162 0.9280; 0.0045 0.4988 0.1882; 0.1717 0.7503 0.1904; 0.0043 0.6710 0.4350; 0.1904 0.9240 0.4470; 0.0001 0.5000 0.6868; 0.1713 0.7457 0.6871; 0.9987 0.6690 0.9406; 0.1689 0.9171 0.9299; 0.3373 0.9979 0.1845; 0.4990 0.2586 0.1804; 0.3375 0.1440 0.4430; 0.4784 0.4235 0.4403; 0.3365 0.0031 0.6591; 0.4989 0.2720 0.6912; 0.3340 0.1668 0.9296; 0.4985 0.4210 0.9012; 0.3337 0.4997 0.1762; 0.5179 0.7397 0.1978; 0.3345 0.6402 0.4456; 0.4786 0.9227 0.4443; 0.3546 0.4883 0.6666; 0.5014 0.7486 0.6774; 0.3362 0.6675 0.9310; 0.4982 0.9138 0.9313; 0.6636 0.0003 0.1871; 0.8316 0.2565 0.1876; 0.6615 0.1723 0.4359; 0.8324 0.4235 0.4385; 0.6641 0.0047 0.6866; 0.8341 0.2516 0.6857; 0.6644 0.1687 0.9364; 0.8283 0.4207 0.9370; 0.6624 0.5216 0.1901; 0.8103 0.7377 0.1961; 0.6632 0.6659 0.4095; 0.8310 0.9192 0.4383; 0.6446 0.4897 0.6861; 0.8282 0.7448 0.6810; 0.6635 0.6670 0.9343; 0.8313 0.9137 0.9375"}}, "run_times": ["one phase's search with PET-MAD, and its r²SCAN+rVV10 relaxations in our DFT code, 2 runs (96 atoms): 80 to 109 s each on 8 vCPUs (AMD EPYC).", "one phase's r²SCAN+rVV10 relaxations in our DFT code as a clamped film, with starts and steps from PET-MAD (96 atoms): 149 s on 8 vCPUs (AMD EPYC).", "one route's r²SCAN+rVV10 relaxations and elastic bands in our DFT code, with starts and steps from PET-MAD (96 atoms): 675 s on 8 vCPUs (AMD EPYC 9755).", "r²SCAN+rVV10 single points in our DFT code, with a search for lower electronic states and Bader charges (96 atoms): 423 s on 8 vCPUs (AMD EPYC 9755).", "the phases, bands and saddle relaxed again in r²SCAN, in our DFT code, with steps from PET-MAD (96 atoms): 567 s on 8 vCPUs (AMD EPYC 9755).", "r²SCAN single points in our DFT code, with a search for lower electronic states (96 atoms): 108 s on 8 vCPUs (AMD EPYC 9755).", "the phases, bands and saddle relaxed again in PBEsol, in our DFT code, with steps from PET-MAD (96 atoms): 502 s on 8 vCPUs (AMD EPYC 9755).", "PBEsol single points in our DFT code, with a search for lower electronic states (96 atoms): 65 s on 8 vCPUs (AMD EPYC 9755).", "the phases, bands and saddle relaxed again in LDA, in our DFT code, with steps from PET-MAD (96 atoms): 576 s on 8 vCPUs (AMD EPYC 9755).", "LDA single points in our DFT code, with a search for lower electronic states (96 atoms): 92 s on 8 vCPUs (AMD EPYC 9755).", "HSE06 single points in our DFT code, with a search for lower electronic states (96 atoms): 28 s on one H100."]}